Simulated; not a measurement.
{"material": "amorphous SiO₂/largely crystalline HfO₂ with an oxide layer of 50% Li and 50% Ta", "family": "dipole layers between amorphous silica and largely crystalline hafnia", "design": {"dopant": "Li", "codopant": "Ta", "share": 50}, "added_cations_1e14_per_cm2": {"Li": 3.63, "Ta": 3.63}, "method": "Learned potentials made this structure. NEP89 quenched the two films, and PET-MAD relaxed them, and then, with every mass set to 25 u, melted the middle of the stack at 5000 K, held it at 3200 K for 4.5 ps, cooled it to 1400 K in 9 ps and then to 100 K, and relaxed it. r²SCAN at 500 eV (PAW, Γ point, dipole correction) then relaxed it for up to 12 steps, towards 0.12 eV/Å. Atoms tagged 0 stayed where the potentials put them, and those tagged 2 moved as one body. The undoped stacks' and crystalline oxides' values were calculated beforehand in the DFT code, with the same PAW files. A threshold shift is the vacuum step of a blank, which is the same stack with a layer of HfO₂, less this stack's.", "check_against_measurements": "This method missed its check: for six elements, differences between mean shifts were 0.32 V off, where 0.25 was allowed and predicting no change gives 0.44. That supports a large change's direction, and not its size. The other quantities are unchecked. No measured shift was compared for Li.", "limits": "There is no silicon channel, gate metal or fixed charge, and the layer was put at the interface by hand. The potentials have no explicit long-range electrostatics. PET-MAD's energies favour large dipoles more than r²SCAN's do, so it probably exaggerates differences between layers. The slab's free faces can set its gap. The melt's height is fixed by an assumed volume for each oxide, which the added thickness mostly repeats.", "note": "This is one small glass. Its step scatters from glass to glass by 0.6 to 1.2 V, depending on the layer, so only the mean of many is a prediction. A state's shares are as the DFT code divides it among the atoms, and another division would give other shares.", "zero_of_the_shifts": "The blank only adds HfO₂ to HfO₂, which should shift nothing, yet its vacuum step lies 0.26 ± 0.05 V from that of the stack with no layer, for an unknown cause. So the zero of these shifts is unsure by about that much, and those from the blank were mostly more negative than the measured ones.", "threshold_shift_of_all_cells_V": {"mean": -0.584, "standard_error": 0.069, "cells": 128, "mean_from_the_stack_with_no_layer": -0.319}, "r2SCAN": {"vacuum_step_hafnia_less_silica_eV": -1.531, "slab_gap_eV": 3.072, "highest_filled_state_shares": {"O": 0.93, "Si": 0.05, "Hf": 0.0, "Li": 0.03, "Ta": 0.0}, "lowest_empty_state_shares": {"O": 0.4, "Si": 0.0, "Hf": 0.36, "Li": 0.0, "Ta": 0.23}, "threshold_shift_V": 0.476, "largest_force_left_eV_per_angstrom": 0.053, "dopants": {"Li": {"effective_coordination_number": 2.6, "oxygen_bond_angstrom": 1.872, "share_of_its_oxygens_on_Si": 0.56, "share_of_its_oxygens_on_Hf": 0.44}, "Ta": {"effective_coordination_number": 4.68, "oxygen_bond_angstrom": 1.921, "share_of_its_oxygens_on_Si": 0.1, "share_of_its_oxygens_on_Hf": 0.85}}, "Si_O_Si_bridges": 43, "oxygens_on_one_Si": 10, "O_O_bonds": 0}, "structure_from_the_learned_potentials": {"cell_angstrom": [10.5, 10.5, 29.0], "elements": "O Si O O O Si Si Si Si O O Si O O Si O O Si O O O Si O O O O O Si Si Si O O O O O Si O Si O Si O O O Si Si O O O Si Si O O Si O Si O O O O O O Si O O Si O O O O O O Si Hf O O Hf O Hf O Hf O O Hf O Hf O O O O O Hf Hf Hf O O Hf O O O Hf O Hf O Hf O O O O Hf Hf Hf Hf O Hf O O O Hf O O O O O Hf O Hf O O O O Hf O O O O Hf O O O O O Hf O O O O Li O O O O O Ta O Ta O O O Ta O Ta Li Li Li", "tags": "00010110100001111010110111100011010001011100000110011110100001100101011122221121112222111111222122112222111122111222211221212211111221112122221111111111111111111111", "positions_angstrom": [[9.705, 2.914, 5.562], [5.353, 4.503, 6.973], [2.316, 9.972, 6.087], [6.371, 3.238, 10.58], [0.91, 6.389, 7.903], [6.938, 4.377, 14.729], [6.061, 0.037, 11.867], [0.956, 6.766, 6.304], [1.618, 6.96, 12.04], [6.154, 0.969, 8.169], [7.594, 1.298, 6.001], [10.492, 2.656, 8.713], [0.578, 3.699, 7.617], [7.689, 3.37, 17.55], [5.022, 2.569, 11.098], [1.418, 7.095, 10.412], [1.705, 10.124, 10.695], [9.18, 1.547, 6.339], [5.566, 10.155, 10.361], [6.654, 5.392, 6.594], [1.582, 3.121, 11.721], [1.531, 9.844, 12.284], [1.204, 1.643, 9.091], [10.247, 9.626, 12.505], [3.462, 1.932, 15.069], [5.459, 1.506, 12.233], [5.634, 7.077, 12.871], [7.882, 5.614, 7.599], [3.874, 9.891, 6.624], [2.011, 6.292, 9.089], [0.347, 6.767, 13.042], [6.358, 5.826, 10.713], [5.508, 2.968, 6.456], [2.51, 5.626, 12.256], [10.183, 0.298, 5.99], [0.75, 9.684, 6.553], [4.953, 0.424, 5.921], [6.83, 6.175, 12.234], [9.308, 1.839, 7.938], [2.597, 4.326, 11.288], [9.73, 0.062, 10.118], [4.017, 3.662, 11.711], [0.666, 5.363, 5.481], [6.073, 1.426, 6.603], [3.725, 6.947, 6.786], [9.153, 5.271, 6.755], [5.13, 4.514, 8.594], [2.352, 4.813, 9.762], [10.426, 3.111, 11.669], [10.303, 4.247, 6.296], [4.221, 5.457, 6.329], [10.001, 3.326, 10.114], [0.762, 0.117, 9.484], [7.713, 10.481, 11.901], [6.359, 4.572, 9.672], [3.804, 10.355, 8.188], [9.788, 1.697, 12.174], [2.442, 7.147, 5.85], [4.506, 8.368, 6.549], [0.769, 9.697, 8.186], [0.193, 8.203, 6.087], [5.881, 8.342, 13.843], [5.379, 9.638, 13.019], [7.91, 7.113, 8.25], [4.909, 0.551, 9.138], [2.203, 8.389, 12.548], [7.689, 4.542, 8.821], [4.243, 1.819, 9.893], [3.37, 6.848, 8.382], [1.982, 0.48, 13.233], [8.21, 7.045, 12.11], [9.287, 0.262, 11.656], [0.761, 6.621, 23.081], [0.752, 2.619, 21.513], [0.76, 5.144, 21.697], [4.258, 1.367, 23.093], [7.663, 6.302, 17.71], [9.287, 10.03, 17.431], [2.51, 5.47, 23.513], [0.825, 2.967, 19.338], [9.277, 8.679, 15.835], [0.665, 9.721, 18.134], [6.008, 4.03, 21.987], [6.01, 0.219, 23.519], [0.757, 1.364, 23.093], [7.756, 10.397, 21.699], [9.572, 6.575, 19.581], [9.434, 3.512, 19.912], [2.52, 9.073, 19.828], [1.155, 4.352, 17.927], [7.514, 7.469, 16.081], [4.185, 2.52, 19.364], [7.759, 6.62, 23.084], [4.255, 7.868, 21.505], [0.758, 10.399, 21.691], [7.676, 2.488, 19.399], [2.507, 2.661, 23.467], [7.754, 2.62, 21.507], [0.929, 7.208, 17.393], [9.315, 7.976, 13.683], [6.011, 7.91, 23.461], [7.758, 1.368, 23.091], [4.26, 10.395, 21.704], [2.508, 4.028, 21.991], [5.864, 0.383, 16.244], [5.508, 8.083, 15.384], [7.904, 0.711, 18.421], [2.66, 3.784, 19.93], [6.008, 9.282, 21.989], [9.508, 9.285, 21.977], [4.136, 7.492, 19.389], [10.384, 4.945, 14.515], [7.485, 8.825, 17.658], [4.259, 6.615, 23.088], [2.502, 7.913, 23.458], [9.501, 2.664, 23.469], [7.754, 7.87, 21.498], [0.591, 7.8, 19.342], [4.253, 8.995, 18.007], [9.51, 5.475, 23.511], [4.258, 5.144, 21.698], [1.628, 5.509, 15.46], [9.509, 7.915, 23.448], [5.98, 5.099, 17.915], [4.255, 2.616, 21.508], [2.507, 9.281, 21.983], [0.231, 3.202, 15.509], [5.886, 1.346, 19.693], [10.186, 1.919, 17.946], [5.904, 6.47, 19.449], [7.836, 7.54, 19.421], [9.51, 0.22, 23.509], [6.009, 5.468, 23.512], [9.312, 9.077, 19.675], [8.978, 6.394, 14.874], [5.999, 10.323, 18.347], [2.504, 0.218, 23.512], [6.07, 9.013, 19.893], [7.758, 5.147, 21.696], [0.761, 7.869, 21.494], [6.006, 2.661, 23.462], [9.507, 4.032, 21.992], [6.03, 3.848, 19.695], [2.344, 6.568, 19.35], [6.41, 5.515, 15.755], [4.204, 1.014, 17.908], [2.027, 0.702, 15.047], [4.101, 6.057, 17.609], [10.025, 4.249, 12.694], [4.707, 3.411, 17.494], [2.539, 10.067, 16.345], [7.473, 8.564, 14.078], [2.565, 10.235, 18.16], [2.213, 1.425, 19.132], [4.919, 2.005, 16.104], [8.967, 0.88, 15.854], [6.914, 4.854, 13.171], [8.471, 3.909, 15.047], [9.223, 2.59, 16.436], [6.03, 3.057, 14.972], [2.102, 5.8, 17.288], [4.284, 9.287, 16.083], [8.054, 7.328, 9.967], [2.963, 2.028, 13.226]]}, "structure_after_r2SCAN": {"cell_angstrom": [10.5, 10.5, 29.0], "elements": "O Si O O O Si Si Si Si O O Si O O Si O O Si O O O Si O O O O O Si Si Si O O O O O Si O Si O Si O O O Si Si O O O Si Si O O Si O Si O O O O O O Si O O Si O O O O O O Si Hf O O Hf O Hf O Hf O O Hf O Hf O O O O O Hf Hf Hf O O Hf O O O Hf O Hf O Hf O O O O Hf Hf Hf Hf O Hf O O O Hf O O O O O Hf O Hf O O O O Hf O O O O Hf O O O O O Hf O O O O Li O O O O O Ta O Ta O O O Ta O Ta Li Li Li", "tags": "00010110100001111010110111100011010001011100000110011110100001100101011122221121112222111111222122112222111122111222211221212211111221112122221111111111111111111111", "positions_angstrom": [[9.705, 2.914, 5.562], [5.353, 4.503, 6.973], [2.316, 9.972, 6.087], [6.34, 3.317, 10.611], [0.91, 6.389, 7.903], [6.686, 4.454, 14.586], [6.018, 0.074, 11.845], [0.956, 6.766, 6.304], [1.503, 6.965, 12.034], [6.154, 0.969, 8.169], [7.594, 1.298, 6.001], [10.492, 2.656, 8.713], [0.578, 3.699, 7.617], [7.344, 3.41, 17.355], [4.994, 2.614, 11.085], [1.395, 7.098, 10.398], [1.662, 10.088, 10.684], [9.18, 1.547, 6.339], [5.546, 10.151, 10.348], [6.654, 5.392, 6.594], [1.487, 3.148, 11.737], [1.442, 9.83, 12.271], [1.204, 1.643, 9.091], [10.168, 9.636, 12.468], [3.157, 2.104, 14.889], [5.469, 1.556, 12.2], [5.431, 7.154, 12.713], [7.882, 5.614, 7.599], [3.874, 9.891, 6.624], [2.011, 6.292, 9.089], [0.176, 6.804, 12.965], [6.258, 5.914, 10.604], [5.508, 2.968, 6.456], [2.389, 5.628, 12.284], [10.183, 0.298, 5.99], [0.75, 9.684, 6.553], [4.953, 0.424, 5.921], [6.672, 6.282, 12.125], [9.308, 1.839, 7.938], [2.523, 4.344, 11.305], [9.7, 0.096, 10.096], [3.934, 3.654, 11.708], [0.666, 5.363, 5.481], [6.073, 1.426, 6.603], [3.725, 6.947, 6.786], [9.153, 5.271, 6.755], [5.13, 4.514, 8.594], [2.325, 4.815, 9.768], [10.333, 3.133, 11.64], [10.303, 4.247, 6.296], [4.221, 5.457, 6.329], [9.962, 3.336, 10.079], [0.74, 0.12, 9.48], [7.667, 10.475, 11.894], [6.35, 4.609, 9.654], [3.804, 10.355, 8.188], [9.706, 1.723, 12.156], [2.442, 7.147, 5.85], [4.506, 8.368, 6.549], [0.769, 9.697, 8.186], [0.193, 8.203, 6.087], [5.653, 8.38, 13.737], [5.23, 9.716, 12.953], [7.91, 7.113, 8.25], [4.909, 0.551, 9.138], [2.102, 8.38, 12.578], [7.689, 4.542, 8.821], [4.25, 1.836, 9.875], [3.37, 6.848, 8.382], [1.854, 0.504, 13.185], [8.056, 7.144, 12.024], [9.233, 0.283, 11.628], [0.351, 6.704, 22.876], [0.342, 2.702, 21.308], [0.35, 5.227, 21.492], [3.848, 1.45, 22.888], [7.322, 6.363, 17.576], [8.938, 10.138, 17.309], [2.1, 5.554, 23.308], [0.421, 2.992, 19.146], [9.003, 8.776, 15.735], [0.315, 9.736, 17.962], [5.598, 4.114, 21.782], [5.6, 0.302, 23.315], [0.347, 1.447, 22.888], [7.346, 10.481, 21.494], [9.189, 6.681, 19.406], [9.034, 3.55, 19.701], [2.163, 9.142, 19.627], [0.652, 4.395, 17.742], [7.247, 7.537, 15.95], [3.792, 2.596, 19.155], [7.349, 6.703, 22.879], [3.845, 7.951, 21.301], [0.348, 10.482, 21.487], [7.26, 2.566, 19.208], [2.097, 2.744, 23.262], [7.344, 2.704, 21.302], [0.562, 7.224, 17.211], [9.142, 8.023, 13.626], [5.601, 7.993, 23.256], [7.348, 1.452, 22.886], [3.85, 10.478, 21.499], [2.098, 4.112, 21.786], [5.496, 0.458, 16.049], [5.229, 8.139, 15.26], [7.499, 0.79, 18.261], [2.252, 3.845, 19.704], [5.598, 9.365, 21.784], [9.098, 9.368, 21.772], [3.761, 7.585, 19.191], [10.145, 4.962, 14.422], [7.127, 8.908, 17.49], [3.849, 6.698, 22.883], [2.092, 7.996, 23.253], [9.091, 2.748, 23.264], [7.344, 7.953, 21.294], [0.222, 7.875, 19.146], [3.852, 9.065, 17.763], [9.1, 5.558, 23.306], [3.848, 5.227, 21.493], [1.384, 5.501, 15.35], [9.099, 7.999, 23.243], [5.614, 5.195, 17.738], [3.845, 2.7, 21.303], [2.097, 9.364, 21.778], [-0.054, 3.145, 15.322], [5.473, 1.419, 19.499], [9.834, 1.847, 17.771], [5.529, 6.561, 19.268], [7.45, 7.629, 19.239], [9.1, 0.304, 23.304], [5.599, 5.552, 23.307], [8.929, 9.184, 19.48], [8.805, 6.46, 14.81], [5.611, 10.405, 18.137], [2.094, 0.302, 23.307], [5.626, 9.09, 19.681], [7.348, 5.231, 21.491], [0.351, 7.953, 21.29], [5.596, 2.744, 23.257], [9.097, 4.116, 21.787], [5.637, 3.934, 19.501], [1.963, 6.633, 19.19], [6.133, 5.592, 15.594], [3.825, 1.107, 17.694], [1.617, 1.007, 14.938], [3.73, 6.118, 17.461], [9.859, 4.305, 12.586], [4.374, 3.494, 17.305], [2.124, 10.207, 16.127], [7.25, 8.534, 13.989], [2.2, 10.304, 17.938], [1.83, 1.473, 18.932], [4.617, 2.113, 15.907], [8.543, 0.945, 15.678], [6.748, 4.956, 13.047], [8.218, 3.997, 14.925], [8.9, 2.62, 16.267], [5.772, 3.135, 14.78], [1.728, 5.814, 17.19], [3.858, 9.325, 15.826], [7.998, 7.42, 9.948], [2.758, 2.07, 13.047]]}, "run_times": ["melt and quench of 2 cells with the learned potential PET-MAD, 64 runs (164 atoms): 1,994 to 6,087 s each on 4 vCPUs (AMD EPYC, Intel Xeon).", "r²SCAN relaxation, 128 runs (164 atoms): 133 to 857 s each on 16 vCPUs (AMD EPYC, Intel Xeon).", "HSE06 single point, 4 runs (164 atoms): 592 to 781 s each on 16 vCPUs (AMD EPYC, Intel Xeon)."]}